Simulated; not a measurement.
{"formula": "La2Mg6Zn3", "space_group": "P-62m", "property": "electric field gradients and quadrupole couplings", "method": {"name": "r²SCAN", "program": "dft", "known_error": "In our tests on 74 crystals, 83 quadrupole couplings of various elements lay typically 10% from the measured ones, and within 25% four times in five, though small ones can be far off."}, "notes": ["The gradients are for atoms at rest. Vzz is the tensor's principal value of largest size. A coupling is the size of eQVzz/h, for the isotope's tabulated quadrupole moment Q (Stone, IAEA, INDC(NDS)-0833, 2021). A site's number counts its element's sites in the structure's order."], "caution": "Some of these results are doubtful; see the notes after them.", "structure": {"cell": {"a": 8.601, "c": 4.176}, "sites": [["La", "2c", "1/3", "2/3", 0], ["Mg", "3f", 0.2029, 0, 0], ["Mg", "3g", 0.702, 0, 0.5], ["Zn", "3g", 0.3911, 0, 0.5]], "relaxed_in": "r²SCAN", "starting_structure": "a calculated one from the Alexandria database"}, "values": {"sites": {"La": {"Vzz_1e21_V_per_m2": -3.82, "asymmetry": 0.0, "Vzz_axis": "along c", "isotope": "139La", "quadrupole_coupling_size_MHz": 19.0, "highest_NQR_line_MHz": 4.08}, "Mg1": {"Vzz_1e21_V_per_m2": -0.36, "asymmetry": 0.95, "isotope": "25Mg", "quadrupole_coupling_size_MHz": 1.74, "highest_NQR_line_MHz": 0.464}, "Mg2": {"Vzz_1e21_V_per_m2": -1.06, "asymmetry": 0.65, "isotope": "25Mg", "quadrupole_coupling_size_MHz": 5.1, "highest_NQR_line_MHz": 1.43}, "Zn": {"Vzz_1e21_V_per_m2": -1.83, "asymmetry": 0.14, "isotope": "67Zn", "quadrupole_coupling_size_MHz": 5.41, "highest_NQR_line_MHz": 1.62}}}, "ground_state": {"method": "r²SCAN", "program": "dft", "energy_above_hull_meV_per_atom": 91, "magnetic_order": "none"}, "notes_on_the_results": {"notes": ["At Mg1, Mg2 and Zn, a coarser mesh of k-points may change the gradient by up to a quarter, or by 0.04 × 10²¹ V/m² where it is small.", "Where the asymmetry is near 1, Vzz's sign and axis say little."]}, "run_times": {"this_property": ["r²SCAN single point with electric field gradients (11 atoms, 960 k-points): 18 s on 16 vCPUs (AMD EPYC).", "r²SCAN single point with electric field gradients (11 atoms, 432 k-points): 29 s on 4 vCPUs (AMD EPYC).", "Together these used 6.7 vCPU-minutes."]}}